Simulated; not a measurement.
{"formula": "Zr2Si0.75Co0.25", "space_group": "I4/mcm", "property": "random alloy", "of": {"alloy": "Zr2Si1-xCox", "x": 0.25}, "method": {"name": "r²SCAN on a special quasirandom cell of 48 atoms, at 0 K and without the entropy of mixing", "program": "The DFT code, and icet 4.0 for the arrangement", "known_error": "We have no test on such alloys, and in our tests on eight alloys of two metals, the mixing energy missed the measured or fitted one by 17 meV per atom on average, and by 48 in Cu–Au."}, "notes": ["In our tests on metals, r²SCAN made strong magnets' moments 14% too large on average, and gave moments to many that have no magnetic order, which can also shift a mixing energy.", "The cell holds only 4 Co atoms, so it is a rough stand-in for a random alloy.", "The distances are means over each shared site's 10 nearest atoms.", "The formation energy is relative to ω-Zr (lower in r²SCAN than its usual form), ferromagnetic fcc Co (lower in r²SCAN than its usual form) and diamond Si.", "Our list of phases has no other structure of this formula, so none was compared.", "r²SCAN puts the magnetic metals Cr, Fe and Co too low in energy beside many of their compounds, so one that has been made can seem unstable, most of all where that element is among its competing phases. In our tests, the formation energies of CoSb, Co₂P, Zr₂Co, HfCo₂, FeGe, FeSi and Cr₃Si lay about 0.1 to 0.2 eV per atom above measured ones, but those of Pt's alloys with Cr or Fe (CrPt₃, FePt, FePt₃ and Fe₃Pt) lay about as far below."], "values": {"mixing_energy_meV_per_atom": 37.5, "interaction_parameter_eV_per_shared_site": 0.6, "formation_energy_eV_per_atom": -0.624, "net_spin_moment_μB_per_atom": null, "mean_sizes_of_spin_moments_in_atomic_spheres_μB": {"Co": 1.04}, "density_g_per_cm3": 6.28, "volume_Å3_per_atom": 19.23, "volume_above_vegards_law_percent": 0.1, "mean_nearest_neighbour_distances_Å": {"Zr–Si": 2.82, "Zr–Co": 2.79, "Si–Si": 2.7, "Si–Co": 2.64, "Co–Co": 2.56}}, "structure": {"cell": {"a": 6.58, "c": 5.329}, "sites": [["Zr", "8h", 0.1596, 0.6596, 0], [{"Si": 0.75, "Co": 0.25}, "4a", 0, 0, 0.25]], "relaxed_in": "r²SCAN", "starting_structure": "one between the relaxed Zr2Si and Zr2Co, both begun in the structure of Zr2Si, which is a measured one from the Crystallography Open Database"}, "ground_state": {"method": "r²SCAN", "program": "dft", "energy_above_hull_meV_per_atom": 49}, "notes_on_the_results": {"notes": ["Among measured and predicted phases the hull is of Zr2Si (I4/mcm), ZrCo (Pm-3m) and Zr, and lies 12 meV per atom below the end members in this structure, from which the mixing energy is taken.", "The mixing energy takes the end members on the cell's own k-points, and would be 37.7 meV per atom with them on their usual meshes. In our tests on small cells of metals, the k-points left errors of up to 4 meV per atom in the mixing energy.", "The cell's spins were started in the antiferromagnetic order that was found for Zr2Co. No other start was tried, so a lower state may exist, and a real alloy's spins may be disordered. The mixing energy is taken from each end member's own lowest state, which for Zr2Si has no moments.", "The structure is the supercell's average, in Zr2Si's symmetry, and the atoms lie up to 0.08 Å from its sites. A learned potential took the relaxation's first steps, and DFT finished it.", "The cell's net moment of 0.01 μB per atom doesn't count as a value, since it may depend on this one arrangement, and on how its spins were started."]}, "run_times": {"this_property": ["r²SCAN single point, 23 runs: from 5 s (6 atoms, 96 k-points, spin-polarised) to 31 s (12 atoms, 144 k-points, spin-polarised, light settings) on 4 vCPUs, summing to 6.2 min.", "r²SCAN single point, 7 runs (spin-polarised): from 15 s (24 atoms, 72 k-points, light settings) to 7.0 min (48 atoms, 5×5×5 k-mesh) on 16 vCPUs (AMD EPYC), summing to 9.2 min.", "r²SCAN relaxation, 3 runs (6 atoms): from 6 s (7×7×7 k-mesh, 5 steps) to 19 s (5×5×5 k-mesh, spin-polarised, 7 steps) on 4 vCPUs (AMD EPYC), summing to 36 s.", "r²SCAN relaxation, 4 runs: from 5 s (6 atoms, 768 k-points, 4 steps) to 12 min (48 atoms, 4×4×4 k-mesh, spin-polarised, 5 steps) on 16 vCPUs (AMD EPYC), summing to 12 min.", "r²SCAN single point with band energies (6 atoms, 360 k-points, bands at 216 k-points): 8 s on 4 vCPUs (Intel Xeon).", "r²SCAN single point with band energies (12 atoms, 384 k-points, bands at 193 k-points, spin-polarised): 36 s on 16 vCPUs (AMD EPYC).", "The learned potential PET-OMat, first guess at the structure, which DFT may not use (6 atoms): 12 s on 4 vCPUs (AMD EPYC).", "The learned potential PET-OMat, relaxations of the shaken end members, with the choice of their supercell (48 atoms): 24 s on 4 vCPUs (AMD EPYC).", "icet and the learned potential PET-OMat, search for a special quasirandom structure, and its relaxation to start DFT from (48 atoms): 24 s on 4 vCPUs (AMD EPYC).", "Together these used 6.4 vCPU-hours.", "Its runs, timed or not, include those on its pure end members."]}}